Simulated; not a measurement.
{"formula": "PBr5", "space_group": "Pbcm", "property": "spin–orbit splittings at the band edges", "method": {"name": "r²SCAN with spin–orbit coupling", "program": "dft", "known_error": "In our tests on 11 semiconductors with no atom heavier than tellurium, r²SCAN's split-off energies were typically 5% under the measured ones (in Carrier and Wei, arXiv:cond-mat/0403409), while its gaps are usually too narrow, and its spin splittings have had only one test against measurement (Sakano et al., arXiv:1205.3005)."}, "notes": ["The bands, and so the gap, were made self-consistent with spin–orbit coupling, with no atom moved.", "The crystal has an inversion, which with time reversal keeps every level twofold, so no band's spins are split.", "Coordinates of k are in the reciprocal axes of the conventional cell.", "The remaining notes are on the crystal's structure and ground state.", "The gap of a halide in r²SCAN+rVV10 is typically 25 to 35% too narrow, by our tests."], "caution": "The crystal's structure or ground state is in some doubt; see the notes after the results.", "values": {"r²SCAN_gap_without_the_coupling_eV": 2.17, "r²SCAN_gap_with_the_coupling_eV": 2.11, "valence_top_at": "near k = (0.46, 0, 0.5)", "conduction_bottom_at": "zone-boundary point k = (0.5, 0, 0)", "valence_spin_splitting_meV": 0, "valence_spin_splitting_coefficient_α_eV_Å": 0, "conduction_spin_splitting_meV": 0, "conduction_spin_splitting_coefficient_α_eV_Å": 0}, "structure": {"cell": {"a": 5.62, "b": 17.193, "c": 8.104}, "sites": [["P", "4d", 0.0317, 0.1365, 0.25], ["Br", "4d", 0.1658, 0.7464, 0.25], ["Br", "4d", 0.2154, 0.5398, 0.25], ["Br", "4d", 0.3914, 0.9076, 0.25], ["Br", "8e", 0.2594, 0.1289, 0.0324]], "relaxed_in": "r²SCAN+rVV10", "starting_structure": "a measured one from the Crystallography Open Database"}, "ground_state": {"method": "r²SCAN+rVV10", "program": "dft", "energy_above_hull_meV_per_atom": 0, "magnetic_order": "none"}, "notes_on_the_results": {"notes": ["Without the coupling, neither edge is a threefold level that lies clear of the other bands, so no split-off energy is given.", "The remaining notes are on the crystal's structure and ground state.", "Learned potentials relaxed some other structures of this formula and put them higher, and DFT didn't calculate them, so one may still be lower."]}, "run_times": {"this_property": ["r²SCAN single point (24 atoms, 12 k-points): 12 s on 4 vCPUs (AMD EPYC).", "r²SCAN single point (24 atoms, 60 k-points): 14 s on 16 vCPUs (AMD EPYC).", "r²SCAN single point with band energies, 3 runs (24 atoms, 12 k-points): from 9 s (bands at 10 k-points) to 13 s (bands at 37 k-points) on 16 vCPUs (AMD EPYC), summing to 34 s.", "r²SCAN+SOC single point with band energies (24 atoms, 12 k-points, with a search for the band edges over many further k-points): 21 s on 16 vCPUs (AMD EPYC).", "Together these used 19 vCPU-minutes."]}}